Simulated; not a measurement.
{"formula": "Y3Mg3IrCuAu", "space_group": "P-6", "property": "plasma frequency and Fermi velocity", "method": {"name": "r²SCAN", "program": "The DFT code and BoltzTraP2 26.3.1", "known_error": "In our tests on 28 metals, its plasma frequencies missed the measured ones by 13% in the median and were mostly too high, most of all in the magnets Fe and FeSn, at 1.7 and 2.6 times the measured."}, "notes": ["BoltzTraP2 interpolated the bands from 2352 irreducible k-points. The sums over the Fermi surface are at 300 K, without spin–orbit coupling. The plasma frequency is Drude's, unscreened. All electrons are taken to have one mean free path λ, which isn't calculated. Correlations that make electrons heavier are left out."], "structure": {"cell": {"a": 7.521, "c": 3.95}, "sites": [["Y", "3j", 0.3133, 0.0708, 0], ["Mg", "3k", 0.0899, 0.6665, 0.5], ["Ir", "1b", 0, 0, 0.5], ["Cu", "1c", "1/3", "2/3", 0], ["Au", "1f", "2/3", "1/3", 0.5]], "relaxed_in": "r²SCAN", "starting_structure": "a calculated one from the Open Quantum Materials Database"}, "values": {"plasma_frequency_eV": 3.43, "rms_fermi_velocity_1e5_m_per_s": 3.33, "resistivity_times_mean_free_path_1e-16_ohm_m2": 15.8, "lowest_plasma_frequency_eV": 2.71, "highest_plasma_frequency_eV": 4.55, "resistivity_times_mean_free_path_along_best_axis_1e-16_ohm_m2": 9.22, "resistivity_times_mean_free_path_along_worst_axis_1e-16_ohm_m2": 24.7}, "ground_state": {"method": "r²SCAN", "program": "dft", "energy_above_hull_meV_per_atom": 0, "magnetic_order": "none"}, "notes_on_the_results": {"notes": ["The plasma frequency is 2.71 eV in the ab plane and 4.55 along c, with a root mean square of 3.43. On their own k-mesh, these sums have 0.88 states per eV and atom at the Fermi level.", "The resistivity times λ is 24.7 × 10⁻¹⁶ Ω m² in the ab plane and 9.22 along c, with a harmonic mean of 15.8."]}, "run_times": {"this_property": ["r²SCAN single point with band energies (9 atoms, 270 k-points, bands at 56 k-points): 29 s on 4 vCPUs (AMD EPYC).", "r²SCAN single point with band energies, 9 runs (9 atoms, 270 k-points): from 17 s (bands at 126 k-points) to 67 s (bands at 1,176 k-points) on 16 vCPUs (AMD EPYC), summing to 4.8 min.", "BoltzTraP2, band interpolation and Boltzmann transport, 5 runs (9 atoms, 7 bands): from 5 s (126 irreducible k-points) to 40 s (2,352 irreducible k-points) on 4 vCPUs (AMD EPYC), summing to 68 s.", "Together these used 82 vCPU-minutes."]}}